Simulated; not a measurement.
{"formula": "Li2MgBr4", "space_group": "Cmmm", "property": "refractive index and optical absorption", "method": {"name": "r²SCAN by independent particles, moved to HSE06's gap, without excitons, local fields, phonons or spin–orbit coupling", "program": "dft", "known_error": "In our tests on 54 crystals with direct gaps over 1.2 eV, it missed the refractive index measured below the gap by 3% on average, while Abbe numbers were about a quarter too high, and absorption near the edge was often only half the measured."}, "notes": ["The onsets rest on HSE06's gap, which is too narrow in such halides, and leave out excitons, which lower a real edge and so take back part of that error. In our tests on five, that gap lay from 1.5 eV under the measured edge of absorption to 0.3 above it.", "The remaining notes are on the crystal's structure and ground state.", "The gap of a halide in r²SCAN is typically 25 to 35% too narrow, by our tests."], "caution": "Some of these results are doubtful; see the notes after them.", "structure": {"cell": {"a": 7.791, "b": 11.025, "c": 3.864}, "sites": [["Li", "4e", 0.25, 0.25, 0], ["Mg", "2c", 0.5, 0, 0.5], ["Br", "4g", 0.2615, 0, 0], ["Br", "4j", 0, 0.2579, 0.5]], "relaxed_in": "r²SCAN", "starting_structure": "a calculated one from the Materials Project"}, "values": {"refractive_index_at_long_wavelengths": 1.81, "electronic_permittivity": 3.28, "refractive_index_at_589_nm": 1.84, "refractive_index_at_589_nm_by_polarisation": {"along a": 1.84, "along b": 1.84, "along c": 1.85}, "birefringence_at_long_wavelengths": 0.01, "birefringence_at_589_nm": 0.011, "abbe_number": 38, "onset_of_direct_absorption_at_1_per_μm_eV": 5.83, "onset_above_band_gap_eV": 0.03, "onset_of_direct_absorption_at_10_per_μm_eV": 6.75, "direct_absorption_at_589_nm_per_μm": 0, "efficiency_of_an_ideal_solar_cell_0.5_μm_thick_by_direct_absorption_percent": 0.0}, "ground_state": {"method": "r²SCAN", "program": "dft", "energy_above_hull_meV_per_atom": 2, "magnetic_order": "none"}, "notes_on_the_results": {"notes": ["Every transition is moved up by 0.39 eV, which makes the least direct gap 5.80 eV, as in HSE06. That is also its band gap.", "The transition across r²SCAN's least direct gap, at Γ, is allowed: its Kane energy 2|p|²/m is 11.27 eV, as a mean over polarisations (11 along a, 11 along b and 12 along c). That is summed over the 3 transitions within about 0.03 eV of the lowest.", "The polarisations' onsets lie close together: their spread, from where one reaches 1 per μm to where all do, is 0.03 eV.", "Up to 13 eV, the mean ε₂, smoothed, has peaks of 7.7 at 8.8 eV and 6.9 at 10.4 eV.", "Spin–orbit coupling, which is left out, narrows the least direct gap by 0.18 eV, and may move the onsets by as much.", "The remaining notes are on the crystal's structure and ground state.", "Learned potentials relaxed some other structures of this formula and put them higher, and DFT didn't calculate them, so one may still be lower."]}, "run_times": {"this_property": ["HSE06 single point with band energies (7 atoms, 45 k-points, bands at 4 k-points): 8 s on 16 vCPUs (AMD EPYC).", "r²SCAN single point with independent-particle optics, 2 runs (7 atoms, 96 k-points): 7 s (1 k-point for the optics, 19 empty bands) and 43 s (32 empty bands) on 4 vCPUs (AMD EPYC).", "Together these used 5.5 vCPU-minutes."]}}